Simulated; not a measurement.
{"formula": "CaY2BiO6", "space_group": "R3", "property": "magnetic ground state among collinear orders", "method": {"name": "r²SCAN", "program": "dft", "known_error": "On insulators without a U in our tests, it told rightly whether a magnet has a net moment or is an antiferromagnet in 124 of 135, missed measured ordered moments by 0.4 μB on average, and gave an order to 9 of 22 that really have none. Its competing phases and elements may have used any of our builds. Put on one zero, their energies agreed within 0.13 meV per atom in nine of ten, but about one magnetic run in fifty ended in another state."}, "notes": ["The moments are spins alone, and a site's is that within a sphere whose radius is about 0.4 of its atom's shortest bond.", "A label such as O1 counts that element's sites, in the structure's order.", "The values with spin–orbit coupling rest on a further run, with no atom moved and the spins started along c. All the others leave it out."], "caution": "Some of these results are doubtful; see the notes after them.", "structure": {"cell": {"a": 5.832, "c": 15.132}, "sites": [["Ca", "3a", 0, 0, 0], ["Y", "3a", 0, 0, 0.2194], ["Y", "3a", 0, 0, 0.7198], ["Bi", "3a", 0, 0, 0.5071], ["O", "9b", 0.0399, 0.3679, 0.7813], ["O", "9b", 0.0571, 0.6802, 0.2772]], "relaxed_in": "r²SCAN", "starting_structure": "a calculated one from the Alexandria database"}, "values": {"magnetic_order": "antiferromagnetic", "kind_of_order_is_decided_in_this_method": false, "net_moment_μB_per_formula_unit": 0.0, "site_moments_μB": {"Bi": [0.11, -0.11], "O1": [0.18, -0.18], "O2": [0.07, -0.07]}, "with_spin_orbit": {"sizes_of_spin_moments_μB": {"O": {"from": 0.07, "to": 0.18}}}, "without_it_on_the_same_k_points": {"sizes_of_spin_moments_μB": {"O": {"from": 0.07, "to": 0.18}}}, "list_of_orders": [{"order": "the ground state's order (spins opposed in none of the O1–O1 pairs at 2.99 Å and all at 5.06 Å)", "energy_meV_per_magnetic_atom": -0.3}, {"order": "parallel spins", "energy_meV_per_magnetic_atom": 0}, {"order": "spins opposed in 2/3 of the O1–O1 pairs at 2.99 Å and 2/3 at 5.06 Å", "energy_meV_per_magnetic_atom": 0.8}, {"order": "spins opposed in 2/3 of the O1–O1 pairs at 2.99 Å and 1/3 at 5.06 Å", "energy_meV_per_magnetic_atom": 0.8}]}, "ground_state": {"method": "r²SCAN", "program": "dft", "energy_above_hull_meV_per_atom": 79}, "notes_on_the_results": {"notes": ["By their coarse meshes of k-points, the list's energies can be several meV off.", "The magnetic order is undecided, since the lowest states are too close to rank with confidence. One of them has a net moment of 1.0 μB per formula unit, and the values are for another. Spins are parallel out to 3.87 Å, and opposed in all of the Bi–O1 pairs at 4.62 Å and in none at 5.03 Å.", "This is the lowest state found from ten collinear starts. The list's distances and energies, per magnetic atom, are from rougher runs with fewer k-points, on the structure relaxed from parallel spins. With the full k-points, and relaxed only where that promised a gain, this state lies 0.3 meV per magnetic atom below parallel spins. Relaxing this order promised next to no gain, so its structure is the one to which the parallel start relaxed. The gap depends on the order: in r²SCAN and on the same k-points, another state, with a net moment of 1.0 μB per formula unit, has a gap that is 0.35 eV narrower. The list leaves out the state without moments, which lies at +31. The atoms that count as magnetic here are all of the Bi and half of the O.", "Where a spin is spread over several atoms, as here, the gap in r²SCAN was typically about half of HSE06's in our tests.", "By the formula's charges, its Bi has a partly filled s shell, so in the real crystal those ions may split into two valences, and have no moments. In our tests the lowest forms of BaBiO₃, SrBiO₃ and BiO₂ had two Bi sites and no moments."]}}